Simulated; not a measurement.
{"formula": "YbNbO4", "space_group": "C2/c", "property": "refractive index and optical absorption", "method": {"name": "r²SCAN by independent particles, moved to HSE06's gap, without excitons, local fields, phonons or spin–orbit coupling", "program": "dft", "known_error": "We have no test on compounds of ytterbium, and in our tests on 54 other crystals with direct gaps over 1.2 eV, it missed the refractive index measured below the gap by 3% on average."}, "notes": ["Spin–orbit coupling, which is left out, splits a partly filled f shell, and may change the gap and this spectrum markedly.", "The onsets share the error of HSE06's gap. We have no test on such magnets, and in our tests on 44 magnetic insulators of 3d metals HSE06 missed the measured gap by 0.7 eV on average.", "The remaining notes are on the crystal's structure and ground state.", "r²SCAN binds trivalent Yb too weakly, by about 0.6 eV for each Yb atom beyond its usual error, and divalent YbCl₂ by 0.4, in our tests against measurement. It also puts Yb's filled 4f levels too high, which narrows the gap of a compound of divalent Yb or closes it.", "Beside the open 4f shell of trivalent Ce, Eu or Yb, the gap in r²SCAN usually opens at the 4f levels, and was 4 to 8 times too narrow in our tests on five oxides.", "With spin–orbit coupling a gap in r²SCAN is usually too narrow, so it needn't be nearer the real one than the gap without.", "r²SCAN can choose the wrong magnetic order, or give one to a crystal that really has none."], "caution": "Some of these results are doubtful; see the notes after them.", "structure": {"cell": {"a": 7.029, "b": 10.821, "c": 5.065, "beta": 132.15}, "sites": [["Yb", "4e", 0, 0.1279, 0.25], ["Nb", "4e", 0, 0.6099, 0.25], ["O", "8f", 0.1652, 0.2871, 0.6652], ["O", "8f", 0.2485, 0.4685, 0.2053]], "relaxed_in": "r²SCAN", "starting_structure": "a calculated one from the Materials Project"}, "values": {"refractive_index_at_long_wavelengths": 2.0, "electronic_permittivity": 3.99, "refractive_index_at_589_nm": 2.02, "refractive_index_at_589_nm_by_polarisation": {"along b": 1.99, "at 54° from a": 2.01, "at 12° from c": 2.07}, "birefringence_at_long_wavelengths": 0.08, "birefringence_at_589_nm": 0.083, "abbe_number": 54, "onset_of_direct_absorption_at_1_per_μm_eV": 4.6, "onset_above_band_gap_eV": 0.06, "onset_of_direct_absorption_at_10_per_μm_eV": 4.68, "direct_absorption_at_589_nm_per_μm": 0, "efficiency_of_an_ideal_solar_cell_0.5_μm_thick_by_direct_absorption_percent": 0.0}, "measured": ["The measured optical gap is 4.9 eV, from a fit with excitons, not a Tauc plot, at room temperature, by diffuse reflectance, on a powder, taken here to be of the form with space group C2/c (Garg et al., arXiv:2401.13477, 2024).", "A measured optical gap includes the effect of vibrations, which usually narrow it, by as much as 1 eV in the widest gaps. The exciton's binding lowers it too, and only some calculations include that. It can lie above a calculated one where the gap is indirect or forbidden, or where it is read from a Tauc plot, which depends on the kind of transition that is assumed."], "ground_state": {"method": "r²SCAN", "program": "dft", "energy_above_hull_meV_per_atom": 0, "magnetic_order": "ferromagnetic", "kind_of_order_is_decided_in_this_method": false}, "notes_on_the_results": {"notes": ["The shift to HSE06's gap, of 3.59 eV, is probably set by d or f levels. It would then be false for the other transitions, and this spectrum far from the real one.", "Every transition is moved up by 3.59 eV, which makes the least direct gap 4.53 eV, as in HSE06. That is also its band gap.", "The transition across r²SCAN's least direct gap, at Γ, is forbidden or nearly so: its Kane energy 2|p|²/m is under 0.01 eV. No transition at that point up to 3.0 eV higher has a mean Kane energy of 1 eV.", "The polarisations' onsets lie close together: their spread, from where one reaches 1 per μm to where all do, is 0.06 eV.", "Up to 12 eV, the mean ε₂, smoothed, has peaks of 0.57 at 4.7 eV, 0.81 at 5.4 eV, 0.46 at 6.4 eV and 5.0 at 8.9 eV.", "The shift exceeds the gap that it corrects, so the strength of the absorption near the edge is uncertain. Where that absorption is strong, the index is uncertain too, even at long wavelengths. In a magnet one shift for all transitions is crude, and those within an ion's own shell, which colour many such crystals, are missing. r²SCAN misplaces the f levels of Yb, so the transitions from or to them are unreliable.", "The remaining notes are on the crystal's structure and ground state.", "The magnetic order is undecided, since the lowest states are too close to rank with confidence.", "The gap depends on the order: in r²SCAN and on the same k-points, another state, with opposed spins and no net moment, has a gap that is 0.10 eV wider."]}, "run_times": {"this_property": ["HSE06 single point with band energies (12 atoms, 48 k-points, bands at 7 k-points, spin-polarised): 3.0 min on 16 vCPUs (AMD EPYC).", "r²SCAN single point with independent-particle optics, 2 runs (12 atoms, 288 k-points, spin-polarised): 37 s (1 k-point for the optics, 36 empty bands) and 5.5 min (53 empty bands) on 16 vCPUs (AMD EPYC).", "Together these used 2.4 vCPU-hours."]}}